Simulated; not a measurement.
{"formula": "LuBi2O4I", "space_group": "P4/mmm", "property": "refractive index and optical absorption", "method": {"name": "r²SCAN with spin–orbit coupling, by independent particles, with the shift that would give HSE06's gap without the coupling, and without excitons, local fields or phonons", "program": "dft", "known_error": "In our tests it missed 15 measured gaps of compounds of Tl, Pb or Bi by 0.4 eV on average, mostly too low, and eight refractive indices were 4% too high."}, "notes": ["Each transition is smeared by 0.1 eV, which limits how well an onset is placed.", "r²SCAN puts lutetium's filled 4f level too high, so it may form the valence top here or mix into it, where a real crystal's doesn't.", "The remaining notes are on the crystal's structure and ground state.", "The gap in r²SCAN is typically 20 to 30% too narrow, by our tests.", "With spin–orbit coupling a gap in r²SCAN is usually too narrow, so it needn't be nearer the real one than the gap without."], "caution": "Some of these results are doubtful; see the notes after them.", "structure": {"cell": {"a": 3.879, "c": 9.668}, "sites": [["Lu", "1a", 0, 0, 0], ["Bi", "2h", 0.5, 0.5, 0.2528], ["O", "4i", 0, 0.5, 0.1384], ["I", "1b", 0, 0, 0.5]], "relaxed_in": "r²SCAN", "starting_structure": "a measured one from the Crystallography Open Database"}, "values": {"refractive_index_at_long_wavelengths": 2.5, "electronic_permittivity": 6.23, "refractive_index_at_589_nm": 2.75, "refractive_index_at_589_nm_by_polarisation": {"across c": 2.82, "along c": 2.62}, "birefringence_at_long_wavelengths": 0.1, "birefringence_at_589_nm": 0.198, "abbe_number": null, "onset_of_direct_absorption_at_1_per_μm_eV": 2.14, "onset_above_band_gap_eV": 0.35, "onset_of_direct_absorption_at_10_per_μm_eV": 3.09, "direct_absorption_at_589_nm_per_μm": 0.73, "efficiency_of_an_ideal_solar_cell_0.5_μm_thick_by_direct_absorption_percent": 15.7}, "ground_state": {"method": "r²SCAN", "program": "dft", "energy_above_hull_meV_per_atom": 0, "magnetic_order": "none"}, "notes_on_the_results": {"notes": ["Every transition is moved up by 0.45 eV, which without the coupling would make the least direct gap 2.75 eV, as in HSE06. The coupling narrows r²SCAN's least direct gap by 0.69 eV, to 1.61 eV, which the shift makes 2.05 eV. It narrows r²SCAN's band gap by 0.43 eV, and the same change turns the 2.22 eV in HSE06 into 1.79 eV.", "Some polarisation reaches 1 per μm at 2.10 eV, and at 2.53 eV all of them do, a spread of 0.44 eV. By axis, it is first reached at 2.10 eV across c and 2.53 eV along c.", "Up to 9 eV, the mean ε₂, smoothed, has a peak of 7.7 at 6.2 eV.", "Light of 589 nm lies above the direct gap, so the index there is the real part of a complex one, which we haven't tested and which can change fast with the wavelength. The mean index rises by 0.1884 from 656 to 486 nm, for an Abbe number of 9.3, which doesn't count, since the crystal absorbs at or near those wavelengths.", "Sunlight (AM1.5G) offers 19.9 mA/cm² above the band gap of 1.79 eV, of which a film 500 nm thick on a mirror, with no reflection at its front, absorbs 11.6 by direct transitions. With only the radiative loss of a perfect absorber with that gap, a film's efficiency would be 15.7%.", "Without the coupling, by the same functional and shift, absorption would reach 1 per μm at 2.78 eV, which is 0.56 eV above its band gap of 2.22 eV; the spread between polarisations would be 0.17 eV; the index at 589 nm would be 2.57; a film's efficiency would be 5.6%."]}, "run_times": {"this_property": ["r²SCAN single point, 2 runs (8 atoms): 7 s (72 k-points) and 11 s (256 k-points) on 4 vCPUs (AMD EPYC).", "HSE06 single point with band energies (8 atoms, 72 k-points, bands at 4 k-points): 17 s on 16 vCPUs (AMD EPYC).", "r²SCAN+SOC single point with band energies (8 atoms, 72 k-points, with a search for the band edges over many further k-points): 11 s on 16 vCPUs (AMD EPYC).", "r²SCAN+SOC single point with independent-particle optics (8 atoms, 147 k-points, 18,375-point k-mesh for the optics, 70 empty bands): 17 min on 32 vCPUs (AMD EPYC).", "r²SCAN single point with independent-particle optics (8 atoms, 147 k-points, 18,375-point k-mesh for the optics, 35 empty bands): 2.8 min on 16 vCPUs (AMD EPYC).", "r²SCAN single point with independent-particle optics (8 atoms, 100 k-points, 35 empty bands): 92 s on 4 vCPUs (AMD EPYC).", "Together these used 10 vCPU-hours."]}}